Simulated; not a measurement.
{"material": "amorphous As₃₈Ge₂₇Se₃₅", "family": "infrared chalcogenide glasses", "design": {"base": "Se", "second": "Ge", "second_percent": 27, "third": "As", "third_percent": 38, "fourth": null, "fourth_percent": 0}, "nominal_atomic_percent": {"As": 38.0, "Ge": 27.0, "Se": 35.0}, "method": "One cell of this glass, which learned potentials quenched from the melt and DFT then relaxed. One cell's values scatter about the glass's. The melts were cooled under a load, which was chosen to bring six trial glasses near their measured densities. So fast a quench leaves more disorder than a real glass has, and the composition may really crystallise or unmix. VASP then calculated the cells in r²SCAN+rVV10 at one k-point, without spin. A cell counts as relaxed if no force is over 0.15 eV/Å. A learned potential proposes how the ions follow a strain or a field, and directions in which it slides are pinned. That can leave one cell's modulus a fifth too high. The moduli are Voigt's averages, an upper bound. Neighbours are counted within 0.4 Å of the sum of their covalent radii but not across four-membered rings, and their means are over the atoms. The mean bond length averages each kind of bond's median. The formation energy is from the elements' crystals and molecules, whose runs had their own cutoff and k-meshes, with no correction. The electrons' responses are plain r²SCAN's. The spectrum is of independent electrons on a finer mesh, with the empty bands raised by HSE06's shift. Tauc's line is fitted where α is 100,000 to 400,000 per cm. The index is at 1550 nm, from that spectrum alone. The index leaves out the defects' absorption, below the Tauc gap or under 0.25 eV in r²SCAN. A nearly gapless cell's index can be a fifth from the others'.", "check_against_measurements": {"summary": "Against measurements on chalcogenide films and glasses, this method's mean error, and its root-mean-square error in a change, were: density 3% low and 4% (32 cases, and 1 with no value); Young's modulus 14% low and 20% (32 cases); index 7% high and 11% (18 cases); dielectric constant κ 4% high and 24% (8 cases, and 2 with no value); Tauc gap 22% low and 29% (27 cases). Over amorphous materials of all sorts, they were 1% high and 2% for 50 bond lengths, and 1% high and 13% for 53 coordination numbers. Between like materials the Tauc gap did no better than predicting no change. There were too few cases to judge dielectric constant κ. No formation energy or thermal conductivity was compared.", "properties": {"density": {"bar": "met", "least_change_taken_as_resolved": "10%"}, "Young's modulus": {"bar": "missed, with an error in a change of 20%, against a bar of 13% and 44% for predicting no change", "least_change_taken_as_resolved": "22%"}, "refractive index": {"bar": "missed, with an error in a change of 11%, against a bar of 3.5% and 22% for predicting no change", "least_change_taken_as_resolved": "13%"}, "mean bond length": {"bar": "missed, with an error in a change of 2.7% among films, against a bar of 2% and 22% for predicting no change", "least_change_taken_as_resolved": "4%"}, "mean coordination number": {"bar": "missed, with an error in a change of 13% (15% among films), against a bar of 10% and 69% for predicting no change", "least_change_taken_as_resolved": "17%"}}, "failed": {"Tauc gap, between like materials": "an error in a change of 29%, against a bar of 9% and 24% for predicting no change"}}, "atoms_in_the_cell": {"As": 38, "Ge": 27, "Se": 35}, "density_g_per_cm3": 4.745, "youngs_modulus_gpa": 29.494, "mean_coordination": 2.9, "mean_bond_length_angstrom": 2.45, "formation_energy_ev_per_atom": -0.032, "static_dielectric_constant": 13.917, "refractive_index": 3.359, "tauc_gap_ev": 1.077, "bulk_modulus_gpa": 22.291, "shear_modulus_gpa": 11.526, "electronic_dielectric_constant": 10.194, "hse06_gap_between_levels_at_gamma_ev": 1.167, "failures": [], "structure_from_the_learned_potential": {"cubic_cell_side_angstrom": 13.845, "positions_angstrom": {"As": [[9.983, 6.481, 11.471], [9.567, 9.624, 3.286], [6.547, 5.239, 11.088], [12.016, 11.25, 12.88], [4.829, 4.119, 12.441], [9.729, 5.462, 4.103], [8.271, 2.817, 9.012], [1.819, 13.287, 8.302], [12.022, 1.544, 11.329], [1.241, 10.669, 11.202], [11.533, 6.732, 2.885], [2.101, 1.903, 10.979], [5.895, 7.624, 11.211], [11.376, 8.526, 4.617], [7.356, 8.108, 9.203], [10.511, 12.287, 0.694], [0.944, 12.804, 5.977], [6.079, 1.929, 12.468], [11.628, 0.676, 0.617], [9.691, 7.206, 5.895], [5.33, 4.907, 0.867], [11.232, 0.244, 7.467], [1.597, 3.883, 12.373], [4.71, 2.946, 2.291], [0.3, 6.29, 4.887], [13.141, 10.952, 6.244], [3.983, 7.663, 3.337], [3.041, 1.385, 1.176], [0.279, 0.355, 11.753], [7.647, 6.469, 3.122], [9.906, 7.955, 1.502], [9.377, 8.856, 11.813], [0.576, 11.307, 13.488], [7.851, 8.406, 4.679], [8.287, 5.259, 12.842], [0.074, 12.446, 9.893], [7.442, 8.062, 13.146], [13.09, 7.458, 13.094]], "Ge": [[11.988, 11.902, 8.153], [12.023, 6.54, 8.112], [8.305, 12.476, 8.843], [4.493, 10.021, 2.161], [6.618, 1.95, 1.103], [3.828, 6.823, 7.623], [4.741, 12.658, 9.87], [11.187, 8.996, 13.498], [3.395, 6.338, 1.392], [11.994, 2.064, 8.905], [12.988, 3.689, 12.089], [11.888, 0.325, 3.033], [0.682, 1.959, 2.287], [10.159, 2.63, 0.312], [4.236, 5.929, 5.129], [3.748, 1.07, 12.632], [2.163, 4.745, 4.218], [1.709, 5.243, 10.268], [9.648, 0.855, 5.462], [0.01, 8.534, 11.012], [6.658, 12.271, 13.674], [13.217, 0.89, 6.21], [6.11, 0.714, 6.946], [0.807, 8.967, 0.408], [5.308, 13.046, 3.445], [0.919, 9.481, 7.623], [1.703, 8.187, 4.117]], "Se": [[9.006, 6.331, 9.304], [5.108, 1.029, 9.1], [6.801, 9.893, 0.892], [1.418, 5.155, 1.92], [9.077, 3.063, 12.075], [8.54, 3.141, 1.994], [11.981, 2.216, 4.522], [4.579, 0.729, 5.141], [10.426, 12.736, 4.19], [3.017, 8.129, 13.701], [3.685, 12.588, 12.009], [1.785, 2.418, 4.481], [8.937, 12.451, 12.757], [11.842, 4.378, 0.257], [3.322, 4.512, 8.725], [10.374, 3.617, 8.105], [2.57, 9.601, 5.777], [7.594, 12.734, 6.591], [7.199, 2.796, 6.847], [6.692, 11.361, 10.223], [5.76, 10.884, 4.161], [9.981, 10.797, 8.818], [0.241, 13.365, 2.826], [3.503, 12.927, 1.888], [7.248, 13.641, 2.078], [2.078, 7.56, 10.318], [0.372, 9.535, 2.684], [0.139, 2.58, 7.701], [13.12, 5.039, 9.959], [12.103, 8.629, 9.423], [8.908, 0.623, 9.956], [6.304, 4.878, 4.402], [6.338, 6.766, 7.514], [0.555, 6.934, 7.199], [3.442, 11.516, 8.269]]}}, "structure_relaxed_by_dft": {"cubic_cell_side_angstrom": 13.838, "positions_angstrom": {"As": [[10.029, 6.447, 11.434], [9.528, 9.496, 3.179], [6.626, 5.248, 11.114], [11.951, 11.227, 12.905], [4.866, 4.116, 12.436], [9.804, 5.382, 4.176], [8.323, 2.802, 9.06], [1.587, 13.231, 8.409], [12.033, 1.588, 11.397], [1.056, 10.733, 11.055], [11.567, 6.666, 2.846], [2.091, 2.033, 11.135], [5.852, 7.592, 11.175], [11.426, 8.492, 4.534], [7.345, 8.053, 9.166], [10.383, 12.189, 0.78], [0.908, 12.781, 5.971], [6.085, 1.911, 12.513], [11.505, 0.561, 0.682], [9.773, 7.178, 5.932], [5.334, 4.916, 0.865], [11.244, 0.174, 7.577], [1.752, 4.186, 12.28], [4.702, 2.968, 2.334], [0.324, 6.438, 4.866], [13.068, 10.974, 6.048], [4.021, 7.659, 3.252], [3.049, 1.352, 1.228], [0.306, 0.958, 12.552], [7.701, 6.386, 3.174], [9.903, 7.797, 1.408], [9.418, 8.843, 11.728], [0.537, 11.312, 13.39], [7.882, 8.324, 4.709], [8.339, 5.304, 12.917], [13.575, 12.477, 9.931], [7.455, 8.066, 13.069], [13.118, 7.398, 12.982]], "Ge": [[12.001, 11.739, 8.119], [12.28, 6.461, 7.895], [8.282, 12.452, 8.84], [4.568, 10.011, 2.141], [6.604, 1.939, 1.149], [3.891, 6.839, 7.528], [4.668, 12.702, 9.847], [11.206, 8.923, 13.472], [3.376, 6.354, 1.31], [12.095, 2.006, 8.991], [13.238, 3.327, 12.63], [11.862, 0.296, 3.082], [0.701, 1.997, 2.28], [10.116, 2.581, 0.432], [4.225, 5.936, 5.067], [3.76, 1.101, 12.687], [2.103, 4.815, 4.187], [1.623, 5.358, 10.088], [9.684, 0.872, 5.569], [13.762, 8.544, 10.888], [6.589, 12.239, 13.627], [13.174, 0.844, 6.24], [6.095, 0.786, 6.93], [0.808, 8.961, 0.29], [5.32, 12.984, 3.433], [0.916, 9.646, 7.463], [1.743, 8.288, 4.013]], "Se": [[8.95, 6.239, 9.29], [4.984, 1.088, 9.025], [6.84, 9.875, 0.855], [1.378, 5.215, 1.861], [9.125, 3.121, 12.155], [8.485, 3.141, 2.078], [11.952, 2.201, 4.566], [4.624, 0.777, 5.044], [10.378, 12.71, 4.237], [3.055, 8.169, 13.623], [3.526, 12.656, 11.951], [1.787, 2.492, 4.5], [8.9, 12.364, 12.751], [11.902, 4.16, 0.676], [3.353, 4.586, 8.645], [10.454, 3.57, 8.189], [2.62, 9.727, 5.633], [7.538, 12.767, 6.602], [7.231, 2.855, 6.88], [6.617, 11.367, 10.202], [5.858, 10.824, 4.139], [9.863, 10.715, 8.647], [0.252, 13.391, 2.842], [3.493, 12.855, 1.897], [7.244, 13.579, 2.039], [2.043, 7.677, 10.206], [0.27, 9.476, 2.556], [0.202, 2.519, 7.713], [13.122, 5.077, 9.81], [12.058, 8.551, 9.259], [8.841, 0.58, 10.036], [6.282, 4.795, 4.393], [6.402, 6.685, 7.42], [0.776, 7.055, 7.13], [3.308, 11.498, 8.337]]}}, "run_times": ["melt and quench on a learned NEP in LAMMPS, and an anneal on PET-MAD-S 1.6, 6 runs (100 atoms): 946 to 1,422 s each on 4 vCPUs (AMD EPYC).", "r²SCAN+rVV10 relaxation in VASP, 6 runs (100 atoms): 298 to 842 s each on 16 vCPUs (AMD EPYC, Intel Xeon).", "r²SCAN response to a field in VASP, 4 runs (100 atoms): 1,530 to 2,352 s each on 16 vCPUs (AMD EPYC).", "r²SCAN+rVV10 force constants in VASP, 4 runs (100 atoms): 448 to 685 s each on 16 vCPUs (AMD EPYC, Intel Xeon).", "r²SCAN+rVV10 elastic constants in VASP, 6 runs (100 atoms): 498 to 1,169 s each on 16 vCPUs (AMD EPYC).", "HSE06 levels in VASP, 4 runs (100 atoms): 92 to 198 s each on 16 vCPUs (AMD EPYC, Intel Xeon).", "r²SCAN optical spectrum in VASP, 4 runs (100 atoms): 435 to 594 s each on 16 vCPUs (AMD EPYC, Intel Xeon)."]}